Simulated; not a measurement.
{"formula": "MgAg8In2", "space_group": "C2/m", "property": "optical response and colour of a metal", "method": {"name": "r²SCAN", "program": "dft", "known_error": "In our tests on 21 metals, its reflectance near 633 nm missed the measured one by 4 percentage points in the median, but by 19 to 28 in copper, TiN and AuAl₂, and in an earlier test by 38 in VN."}, "notes": ["The spectrum is that of independent particles, without local fields or spin–orbit coupling. The free electrons' damping isn't calculated, but taken as 0.1 eV. The transitions between bands are smeared by 0.1 eV, and their lifetimes, which would smooth peaks and dips, are left out.", "A reflectance is a flat surface's at normal incidence, and the colour is that of its mirror reflection in daylight. They and ε are means over polarisations. The film is free-standing and has that mean ε, and the sunlight is AM1.5G. The sphere is far smaller than the wavelength, and a value for a range is a mean over photon energy.", "r²SCAN puts the filled d bands of Ag too high, so any transitions from them begin too low, in a true metal by some tenths of an eV.", "The lowest plasmon is taken as the first energy at which ε₁ rises through zero with an ε₂ under 2, or under 5 if that zero is sharp. The strongest peak of energy loss can lie far higher. Over 8 eV ε₁ often grazes zero, so the plasmon can be many eV wide, and another zero could have counted. Its energy hasn't been tested against measurement."], "values": {"unscreened_plasma_energy_of_free_electrons_eV": 7.18, "least_unscreened_plasma_energy_over_polarisations_eV": 6.72, "polarisation_of_plasmon_and_onset": "in the direction in which the crystal conducts best", "lowest_plasmon_eV": 8.16, "interband_onset_eV": null, "reflectance_percent": {"450 nm": 72, "550 nm": 75, "633 nm": 76, "650 nm": 77}, "permittivity_at_633_nm": {"ε1": -16, "ε2": 13}, "interband_ε2": {"0.5 eV": 85, "0.75 eV": 45, "1 eV": 27, "1.25 eV": 17, "1.5 eV": 13, "2 eV": 12, "3 eV": 5.9, "5 eV": 2.9}, "plasmonic_quality_−ε1/ε2_at_633_nm": 1.3, "colour_CIELAB": {"L*": 89, "a*": 0, "b*": 2, "C*": 2}, "sunlight_absorbed_by_an_opaque_piece_percent": 18, "daylight_through_a_10_nm_film_percent": 29, "width_of_hyperbolic_range_eV": 0.0, "absorption_of_a_small_sphere_in_water_um2_per_um3": {"400 to 700 nm": 16, "700 to 1350 nm": 2.1}, "mean_interband_ε2_from_800_to_2500_nm": 32}, "structure": {"cell": {"a": 15.136, "b": 4.126, "c": 6.69, "beta": 106.38}, "sites": [["Mg", "2a", 0, 0, 0], ["Ag", "4i", 0.0884, 0, 0.4526], ["Ag", "4i", 0.178, 0, 0.9152], ["Ag", "4i", 0.3658, 0, 0.8163], ["Ag", "4i", 0.4566, 0, 0.2699], ["In", "4i", 0.2771, 0, 0.3499]], "relaxed_in": "r²SCAN", "starting_structure": "a calculated one from the Alexandria database"}, "ground_state": {"method": "r²SCAN", "program": "dft", "energy_above_hull_meV_per_atom": 12, "magnetic_order": "none"}, "notes_on_the_results": {"notes": ["The free electrons' plasma energy is 7.18 eV (7.5 at 42° from a, 7.3 along b and 6.7 at 25° from c). The plasmon is given for light polarised in the direction in which the crystal conducts best. With the transitions between bands, the lowest plasmon lies at 8.16 eV, where that polarisation's ε₁ rises through zero and ε₂, with the free electrons' part, is 1.9.", "For light polarised in the direction in which the crystal conducts best, the ε₂ of the transitions between bands is already over 1 at 0.3 eV, the lowest energy that is looked at, so no onset is given. A clear window, in which it stays under 1 just above the plasmon, is looked for only where the plasmon lies under 5 eV.", "At 633 nm, depending on the polarisation, the reflectance runs from 74 to 78%, a contrast of 5 points by the unrounded values.", "Between 0.5 and 5 eV, a small sphere of it in water absorbs with its most prominent peak at 4.22 eV, where its cross-section for each volume is 136 μm² per μm³ and ε is −3.2 + 3.1i for the polarisation that absorbs most. The sphere's plasmon needs ε₁ near −3.5 and a small ε₂."]}, "run_times": {"this_property": ["r²SCAN single point with independent-particle optics (11 atoms, 336 k-points, 155 bands, k·p interpolation between the k-points): 64 s on 16 vCPUs (AMD EPYC)."]}}